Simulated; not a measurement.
{"subject": "A step of wet etching: the Si–O bond of Si(OH)₃–OH, attacked in water by HF₂⁻, with no further water molecules", "context": "The molecule can be a dissolved product of etching. The etchant is met in buffered and dilute HF. Clusters and etchants are crossed systematically, so this needn't be a workable etch, and one step's rate isn't a film's etch rate.", "cluster_smiles": "O[Si:1](O)(O)[OH:2]", "etchant_smiles": "[F-:3].F", "numbered_atoms": "1 is the centre, 2 leaves it, and 3 or an atom like it attacks. Protons on N, O, S and halogens are free to move, so the names are of the starting forms.", "total_charge": -1, "method": {"search": "A learned potential (OrbMol-v2), with a correction for the solvent that we fitted to DFT, searched at random for the complexes, intermediates and saddles, with protons passing directly or by way of the other molecules. It kept only paths on which the named etchant breaks the named bond, though a water may bind the centre too, and which leave the cluster's other bonds whole. So an attack by another of the molecules, on another bond or on a capping group may be faster. Most of that search ran on a quicker network that we taught to copy the potential, which then refined the lowest. All structures are closed shells, so no path by way of radicals, or of the solid's own electrons and holes, was searched.", "structures_and_vibrations": "B3LYP-D4 in PySCF, in a C-PCM continuum of water with SMD's radii (but at least 2 Å for metals), then converged the lowest candidates, followed each saddle downhill to both its ends by relaxations in short steps, and gave the vibrations, by differences of its forces. Its basis is def2-SVP on H to F, and def2-TZVP on heavier atoms without the main groups' f functions, with diffuse functions on N, chalcogens and halogens. Every structure, vibration and energy here is from DFT or beyond. ", "energies": "Final energies are single points by PySCF, in the def2-TZVPD basis with density fitting, in SMD's continuum of water at 25 °C, with SMD18's radii for Br and I and at least 2 Å for each metal. Elements past Kr have def2's scalar-relativistic core potentials, and there is no other relativity, no spin–orbit coupling and no counterpoise correction. The second continuum is C-PCM, with 1.2 times the van der Waals radii (1.32 Å for H, and at least 2.4 Å for metals) and no surface tensions. The values in a vacuum are on the same structures. There most ions with two or more negative charges don't bind their last electrons, which only the basis holds in. CCSD(T) is a composite estimate of its basis limit in a vacuum, with ωB97M-V's solvation energy added: Hartree–Fock in quadruple zeta, MP2's correlation extrapolated from triple and quadruple zeta (both by PySCF), and Psi4's DLPNO-CCSD(T) less its local MP2 in triple zeta, with its normal cut-offs, but for a tight one on pairs and looser ones on triples. The bases are jun-cc-pV(n+d)Z for H, B to F and Al to Cl, cc-pwCVnZ for the d block, and aug-cc-pwCVnZ less its highest diffuse shell for the heavier p block, with core potentials from Cu on. The d block's outer cores and the heavier p block's d shells are correlated, and other cores are frozen. On 14 small reactions of ours, the local approximation was 0.014 eV (0.6% of their mean size) from canonical CCSD(T) on average, and at most 0.04 eV (3%), and bound every complex a little too weakly.", "charges_and_bond_orders": "Charges, Wiberg's bond orders (both in intrinsic atomic orbitals) and frontier levels are ωB97M-V's in SMD. Atoms are numbered by their lines in that point's own structure, and angles are in degrees.", "free_energies": "A free energy adds to each method's energy the zero-point and thermal terms of a rigid rotor and harmonic oscillator, with Grimme's free-rotor entropy for soft modes, at 1 mol/L. Each state is the lowest arrangement that was found for it, with no symmetry number or entropy of conformers, so values are for one bond. Changes of conformer and of hydrogen bonds, the moves of protons away from an intermediate's centre or within the reactants' and products' complexes, and a metal's uptake of water are all taken to be fast.", "barriers_and_rates": "The barrier is the largest rise in free energy along the path, from the separate reactants, their complex, or any intermediate that is reached before that rise's top. B3LYP-D4, with estimated thermal terms, judges which minima off the path are so reached. But where such a minimum seemed deep enough to raise the barrier, and its way in lay within about 30 kJ/mol of that top, ωB97M-V at 25 °C settles it for all methods. Every method's barrier is along the path that is lowest by ωB97M-V, which needn't be its own lowest. Rates are Eyring's, with no tunnelling or recrossing. The continuum is that of pure water at 25 °C at every temperature, which is a rough stand-in for a hot or concentrated bath, and its own entropy is counted in the energy. Bringing molecules together costs a gas's entropy here, so a barrier from the separate reactants probably grows too fast with temperature, by roughly 15 kJ/mol in 100 K, and these rates give no reliable activation energy."}, "known_errors": "These calculations missed their check against measurements, in every method. On 31 measured rates of molecules in water, ωB97M-V's barriers are 13 kJ/mol (17%) off on average, which is over a hundredfold in rate. It orders 49 of 53 clearly different pairs of molecules' rates rightly, but its differences are about as far off as the measured ones are large. Against 19 etch rates of Si, Ge and their compounds, each taken as one site's barrier, it's 27 kJ/mol (30%) off, and orders only 16 of 21 clear pairs rightly, so it doesn't predict selectivities. Its 22 activation energies are 30 kJ/mol (51%) too low on average. No molecule tested an oxidation, fluoride's attack on Si, or any bond of Si or Ge but Si–O, and nothing tested HfO₂, ZrO₂, a low-k film or any III–V compound but AlN. For Si–O bonds, ωB97M-V's barriers are 13 kJ/mol (19%) too high on average for four methylsiloxanes with H₃O⁺ and OH⁻, but 30 (30%) too low against six etch rates of silica. The continuum alone hydrates a small ion too weakly, so with few waters the separate reactants lie too high, by tens of kJ/mol where there are none, and the levels above them are too low. The barrier can still be much higher, with so little water to carry a proton or hydrate the group that leaves. In our own tests, three new searches in place of the one, with an earlier and less thorough way of following them up, moved 102 barriers by 4 kJ/mol (6%) on average, 13 of them by over 10, and by at most 26. Converging and vibrating the structures again in a triple-zeta basis on every atom moved 21 smaller cases' barriers by 1.2 kJ/mol (1.4%) on average, and by at most 4. The forces leave out the grid's response. Adding it, on a finer grid, moved 34 structures' free energies by 0.3 kJ/mol on average (0.4% of a typical barrier), and by at most 3.", "separate_reactants": {"about": "The zero of every level is the cluster alone at 1 mol/L, and the etchant together with its waters at 1 mol/L, each in the continuum.", "cluster": {"centre": "Si2", "centre's_charge": 1.97, "centre's_neighbours": [{"atoms": "Si2–O5", "group": "OH, which leaves", "length_ang": 1.635, "bond_order": 0.75, "charge": -0.92, "hydrogen_bonds_accepted": 0}, {"atoms": "Si2–O1", "group": "OH", "length_ang": 1.635, "bond_order": 0.75, "charge": -0.92, "hydrogen_bonds_accepted": 0, "angle_from_the_leaving_atom": 114}, {"atoms": "Si2–O3", "group": "OH", "length_ang": 1.635, "bond_order": 0.75, "charge": -0.92, "hydrogen_bonds_accepted": 0, "angle_from_the_leaving_atom": 101}, {"atoms": "Si2–O4", "group": "OH", "length_ang": 1.635, "bond_order": 0.75, "charge": -0.92, "hydrogen_bonds_accepted": 0, "angle_from_the_leaving_atom": 114}], "highest_filled_eV": -11.397, "lowest_empty_eV": 0.559}, "etchant_with_its_waters": {"molecules": "HF₂⁻", "highest_filled_eV": -11.583}}, "mechanism": "associative: the centre takes a new group, and the bond breaks afterwards", "lowest_path_found": [{"point": "the reactants' complex", "molecules": "SiH₄O₄ + HF₂⁻", "free_energy_at_25_C_kJ_per_mol": {"ωB97M-V": -7.3, "PBE0-D3(BJ)": -9.3, "r²SCAN-D4": -15.0, "LC-ωPBE-D3(BJ)": -2.4, "CCSD(T)": -7.4, "ωB97M-V in C-PCM": -6.8}, "energy_without_thermal_terms_by_ωB97M-V_kJ_per_mol": -45.5, "centre": "Si2", "centre's_charge": 1.95, "centre's_neighbours": [{"atoms": "Si2–O5", "group": "OH, which leaves", "length_ang": 1.642, "bond_order": 0.73, "charge": -0.93, "hydrogen_bonds_accepted": 0}, {"atoms": "Si2–O1", "group": "OH", "length_ang": 1.63, "bond_order": 0.77, "charge": -0.95, "hydrogen_bonds_accepted": 0, "angle_from_the_leaving_atom": 110}, {"atoms": "Si2–O3", "group": "OH", "length_ang": 1.63, "bond_order": 0.77, "charge": -0.95, "hydrogen_bonds_accepted": 0, "angle_from_the_leaving_atom": 112}, {"atoms": "Si2–O4", "group": "OH", "length_ang": 1.641, "bond_order": 0.73, "charge": -0.93, "hydrogen_bonds_accepted": 0, "angle_from_the_leaving_atom": 100}]}, {"point": "saddle 1", "what": "Between the two ends of its descents, Si2–F7 forms.", "unstable_mode_per_cm": "171i", "that_mode_mostly_changes": ["Si2–F7"], "free_energy_at_25_C_kJ_per_mol": {"ωB97M-V": 27.7, "PBE0-D3(BJ)": 35.4, "r²SCAN-D4": 27.4, "LC-ωPBE-D3(BJ)": 37.7, "CCSD(T)": 28.2, "ωB97M-V in C-PCM": 32.1}, "energy_without_thermal_terms_by_ωB97M-V_kJ_per_mol": -18.8, "centre": "Si2", "centre's_charge": 1.92, "centre's_neighbours": [{"atoms": "Si2–O5", "group": "OH, which leaves", "length_ang": 1.657, "bond_order": 0.72, "charge": -0.93, "hydrogen_bonds_accepted": 0}, {"atoms": "Si2–O1", "group": "OH", "length_ang": 1.68, "bond_order": 0.66, "charge": -0.95, "hydrogen_bonds_accepted": 0, "angle_from_the_leaving_atom": 100}, {"atoms": "Si2–O3", "group": "OH", "length_ang": 1.656, "bond_order": 0.72, "charge": -0.93, "hydrogen_bonds_accepted": 0, "angle_from_the_leaving_atom": 117}, {"atoms": "Si2–O4", "group": "OH", "length_ang": 1.656, "bond_order": 0.71, "charge": -0.93, "hydrogen_bonds_accepted": 0, "angle_from_the_leaving_atom": 118}, {"atoms": "Si2–F7", "group": "F", "length_ang": 2.183, "bond_order": 0.22, "charge": -0.64, "hydrogen_bonds_accepted": 1, "angle_from_the_leaving_atom": 81}]}, {"point": "intermediate 1", "what": "an adduct", "molecules": "SiH₄O₄F⁻ + HF", "free_energy_at_25_C_kJ_per_mol": {"ωB97M-V": 9.6, "PBE0-D3(BJ)": 15.6, "r²SCAN-D4": 7.3, "LC-ωPBE-D3(BJ)": 17.6, "CCSD(T)": 6.9, "ωB97M-V in C-PCM": 12.7}, "energy_without_thermal_terms_by_ωB97M-V_kJ_per_mol": -43.6, "centre": "Si2", "centre's_charge": 1.91, "centre's_neighbours": [{"atoms": "Si2–O5", "group": "OH, which leaves", "length_ang": 1.682, "bond_order": 0.69, "charge": -0.94, "hydrogen_bonds_accepted": 0}, {"atoms": "Si2–O1", "group": "OH", "length_ang": 1.681, "bond_order": 0.69, "charge": -0.93, "hydrogen_bonds_accepted": 0, "angle_from_the_leaving_atom": 118}, {"atoms": "Si2–O3", "group": "OH", "length_ang": 1.778, "bond_order": 0.5, "charge": -0.85, "hydrogen_bonds_accepted": 1, "angle_from_the_leaving_atom": 91}, {"atoms": "Si2–O4", "group": "OH", "length_ang": 1.678, "bond_order": 0.69, "charge": -0.93, "hydrogen_bonds_accepted": 0, "angle_from_the_leaving_atom": 120}, {"atoms": "Si2–F6", "group": "F", "length_ang": 1.753, "bond_order": 0.47, "charge": -0.67, "hydrogen_bonds_accepted": 0, "angle_from_the_leaving_atom": 91}]}, {"point": "saddle 2", "what": "Between the two ends of its descents, Si2–O5 breaks and H11 moves from F7 to O5.", "unstable_mode_per_cm": "125i", "that_mode_mostly_changes": ["F7–H11", "O5–H11", "Si2–O5"], "free_energy_at_25_C_kJ_per_mol": {"ωB97M-V": 20.7, "PBE0-D3(BJ)": 25.2, "r²SCAN-D4": 14.8, "LC-ωPBE-D3(BJ)": 28.0, "CCSD(T)": 19.0, "ωB97M-V in C-PCM": 25.0}, "energy_without_thermal_terms_by_ωB97M-V_kJ_per_mol": -32.4, "centre": "Si2", "centre's_charge": 1.93, "centre's_neighbours": [{"atoms": "Si2–O5", "group": "OH₂, which leaves", "length_ang": 1.953, "bond_order": 0.38, "charge": -0.78, "hydrogen_bonds_accepted": 0}, {"atoms": "Si2–O1", "group": "OH", "length_ang": 1.661, "bond_order": 0.72, "charge": -0.94, "hydrogen_bonds_accepted": 0, "angle_from_the_leaving_atom": 87}, {"atoms": "Si2–O3", "group": "OH", "length_ang": 1.669, "bond_order": 0.71, "charge": -0.93, "hydrogen_bonds_accepted": 0, "angle_from_the_leaving_atom": 90}, {"atoms": "Si2–O4", "group": "OH", "length_ang": 1.669, "bond_order": 0.7, "charge": -0.93, "hydrogen_bonds_accepted": 0, "angle_from_the_leaving_atom": 88}, {"atoms": "Si2–F6", "group": "F", "length_ang": 1.681, "bond_order": 0.51, "charge": -0.65, "hydrogen_bonds_accepted": 0, "angle_from_the_leaving_atom": 178}], "other_changing_bonds": [{"atoms": "O5–H11", "length_ang": 1.123, "bond_order": 0.51}, {"atoms": "F7–H11", "length_ang": 1.233, "bond_order": 0.32}]}, {"point": "the products' complex", "molecules": "SiH₃O₃F₂⁻ + H₂O", "free_energy_at_25_C_kJ_per_mol": {"ωB97M-V": -30.4, "PBE0-D3(BJ)": -20.3, "r²SCAN-D4": -29.8, "LC-ωPBE-D3(BJ)": -18.8, "CCSD(T)": -36.6, "ωB97M-V in C-PCM": -23.7}, "energy_without_thermal_terms_by_ωB97M-V_kJ_per_mol": -82.0, "centre": "Si2", "centre's_charge": 1.95, "centre's_neighbours": [{"atoms": "Si2–O5", "group": "OH₂, which leaves", "length_ang": 3.973, "bond_order": 0, "charge": -0.86, "hydrogen_bonds_accepted": 0}, {"atoms": "Si2–O1", "group": "OH", "length_ang": 1.678, "bond_order": 0.69, "charge": -0.93, "hydrogen_bonds_accepted": 0}, {"atoms": "Si2–O3", "group": "OH", "length_ang": 1.678, "bond_order": 0.69, "charge": -0.93, "hydrogen_bonds_accepted": 0}, {"atoms": "Si2–O4", "group": "OH", "length_ang": 1.687, "bond_order": 0.66, "charge": -0.89, "hydrogen_bonds_accepted": 1}, {"atoms": "Si2–F6", "group": "F", "length_ang": 1.749, "bond_order": 0.47, "charge": -0.67, "hydrogen_bonds_accepted": 0}, {"atoms": "Si2–F7", "group": "F", "length_ang": 1.696, "bond_order": 0.49, "charge": -0.66, "hydrogen_bonds_accepted": 0}]}], "barrier": {"at_25_C_kJ_per_mol": {"ωB97M-V": 35.0, "PBE0-D3(BJ)": 44.7, "r²SCAN-D4": 42.3, "LC-ωPBE-D3(BJ)": 40.1, "CCSD(T)": 35.5, "ωB97M-V in C-PCM": 38.9}, "range_over_the_methods_kJ_per_mol": 9.7, "that_range_as_percent_of_ωB97M-V's_barrier": 28, "by_ωB97M-V_it_runs": "from the reactants' complex to saddle 1", "its_parts_by_ωB97M-V_kJ_per_mol": {"energy_in_a_vacuum": 40.0, "the_continuum": -13.3, "zero_point_energy": 4.8, "thermal_enthalpy": -1.5, "minus_T_times_entropy": 4.9}, "the_same_rise_by_the_structures'_B3LYP-D4_kJ_per_mol": 48.2}, "rates": [{"celsius": 25, "barrier_by_ωB97M-V_kJ_per_mol": 35.0, "log10_of_the_rate_per_second_with_1_mol_per_L_of_etchant": {"ωB97M-V": 6.7, "PBE0-D3(BJ)": 5.0, "r²SCAN-D4": 5.4, "LC-ωPBE-D3(BJ)": 5.8, "CCSD(T)": 6.6, "ωB97M-V in C-PCM": 6.0}, "log10_of_the_dilute_rate_constant_from_the_separate_reactants_by_ωB97M-V_L_per_mol_s": 7.9}, {"celsius": 80, "barrier_by_ωB97M-V_kJ_per_mol": 35.7, "log10_of_the_rate_per_second_with_1_mol_per_L_of_etchant": {"ωB97M-V": 7.6, "PBE0-D3(BJ)": 6.1, "r²SCAN-D4": 6.5, "LC-ωPBE-D3(BJ)": 6.2, "CCSD(T)": 7.5, "ωB97M-V in C-PCM": 7.0}}], "net_reaction": {"about": "That bond's reaction with the neutral reagent, between separate molecules in the continuum with no explicit water, each at 1 mol/L but for water, which is pure. Against eight measured equilibria, ωB97M-V's net reactions are 28 kJ/mol (109%) too favourable for the four in which HF replaces a borate's OH, and 6 (47%) off on average for the rest. Against the NBS tables (Wagman et al., J. Phys. Chem. Ref. Data 11, Suppl. 2, 1982), ωB97M-V in SMD hydrates a lone HF 14 kJ/mol (43%) too weakly, and a water 4 kJ/mol (16%) too strongly, which by itself makes the side with HF too high.", "smiles": "F + O[Si](O)(O)O >> O + O[Si](O)(O)F", "free_energy_at_25_C_kJ_per_mol": {"ωB97M-V": -34.2, "PBE0-D3(BJ)": -32.8, "r²SCAN-D4": -36.2, "LC-ωPBE-D3(BJ)": -33.0, "CCSD(T)": -35.1, "ωB97M-V in C-PCM": -31.8}, "energy_without_thermal_terms_by_ωB97M-V_kJ_per_mol": -40.0}, "starts_in_the_search": 12433, "series": ["Si–OH, with OH or OSiH₃ on the centre, in which what changes is the number of OSiH₃ groups on the centre", "Si–OH, with OH or F on the centre, in which what changes is the number of F groups on the centre", "Si(OH)₃ bound to a precursor's leftover group, in which what changes is the group that leaves", "Si–OH, with OH or CH₃ on the centre, in which what changes is the number of CH₃ groups on the centre", "Si(OH)₃–OH with each etchant"], "structures_ang": {"the separate cluster": ["O -0.570 -1.533 0.011", "Si 0.000 -0.001 0.001", "O -1.111 1.107 -0.460", "O 1.263 -0.134 -1.029", "O 0.416 0.558 1.480", "H -1.345 -1.737 0.555", "H -1.536 1.007 -1.324", "H 1.793 0.654 -1.218", "H 1.091 0.079 1.984"], "the reactants' complex": ["O 0.235 -1.168 -0.655", "Si 0.841 0.342 -0.562", "O 0.044 1.240 0.541", "O 2.448 0.340 -0.232", "O 0.846 1.045 -2.046", "F -2.124 0.270 1.666", "F -1.751 -1.856 0.926", "H -0.500 -1.470 -0.061", "H -0.789 0.915 0.970", "H 2.728 0.031 0.642", "H -0.001 1.121 -2.510", "H -1.979 -0.810 1.322"], "saddle 1": ["O -2.255 0.512 -0.032", "Si -0.629 0.109 -0.160", "O -0.740 -1.182 -1.192", "O -0.341 -0.204 1.441", "O -0.042 1.525 -0.786", "F 2.992 -0.469 1.499", "F 1.484 -0.422 -0.294", "H -2.705 0.745 -0.856", "H 0.126 -1.565 -1.400", "H -1.123 -0.091 2.002", "H 0.911 1.488 -0.957", "H 2.323 -0.447 0.734"], "intermediate 1": ["O -1.183 -0.219 1.536", "Si -0.439 -0.209 0.028", "O 0.884 0.777 0.693", "O -0.711 1.024 -1.078", "O 0.634 -1.448 -0.344", "F -1.768 -1.130 -0.649", "F 2.639 1.662 -0.681", "H -1.999 -0.739 1.551", "H 1.281 0.403 1.493", "H -1.423 0.820 -1.699", "H 0.202 -2.212 -0.753", "H 1.883 1.272 -0.097"], "saddle 2": ["O 0.123 -1.661 -0.182", "Si -0.810 -0.297 -0.339", "O -1.614 0.319 0.988", "O -0.857 0.544 -1.780", "O 0.779 0.738 0.125", "F -2.159 -1.194 -0.789", "F 2.429 -0.702 0.961", "H 1.016 -1.546 0.204", "H -1.096 0.869 1.591", "H -0.129 1.171 -1.889", "H 1.619 0.145 0.578", "H 0.699 1.613 0.534"], "the products' complex": ["O 2.114 0.802 0.409", "Si 0.800 -0.120 -0.082", "O 0.901 -1.081 -1.454", "O -0.639 -0.052 0.794", "O -3.010 1.006 -0.083", "F 1.341 -1.454 0.913", "F 0.255 1.172 -1.034", "H 2.697 0.331 1.021", "H 1.206 -1.979 -1.263", "H -0.713 -0.732 1.479", "H -2.142 0.636 0.209", "H -2.810 1.471 -0.909"]}, "run_times": ["search by a learned potential (OrbMol-v2) plus a model of solvation (12 atoms): 942 s on 16 vCPUs (Intel Xeon).", "convergence of saddles, with the descents to their ends, by B3LYP-D4 in C-PCM water, in PySCF, 4 runs (12 atoms): 160 to 297 s each on 4 vCPUs (AMD EPYC, Intel Xeon).", "relaxation of the lowest candidates by B3LYP-D4 in C-PCM water, in PySCF, 9 runs (2 to 12 atoms): 12 to 364 s each on 4 vCPUs (AMD EPYC, Intel Xeon).", "vibrations by B3LYP-D4 in C-PCM water, in PySCF, 10 runs (2 to 12 atoms): 6 to 297 s each on 4 vCPUs (AMD EPYC, Intel Xeon).", "def2-TZVPD single points in PySCF, in four functionals in SMD water, and in ωB97M-V also in C-PCM and a vacuum, 11 runs (2 to 12 atoms): 11 to 191 s each on 4 vCPUs (AMD EPYC, Intel Xeon).", "search by a learned potential (OrbMol-v2) plus a model of solvation, 5 runs (2 to 9 atoms): 10 to 208 s each on 4 vCPUs (AMD EPYC)."]}